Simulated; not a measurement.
{"formula": "Ru3Sn7", "space_group": "Im-3m", "property": "plasma frequency and Fermi velocity", "method": {"name": "r²SCAN", "program": "The DFT code and BoltzTraP2 26.3.1", "known_error": "In our tests on 28 metals, its plasma frequencies missed the measured ones by 13% in the median and were mostly too high, most of all in the magnets Fe and FeSn, at 1.7 and 2.6 times the measured."}, "notes": ["BoltzTraP2 interpolated the bands from 364 irreducible k-points. The sums over the Fermi surface are at 300 K, without spin–orbit coupling. The plasma frequency is Drude's, unscreened. All electrons are taken to have one mean free path λ, which isn't calculated. Correlations that make electrons heavier are left out."], "values": {"plasma_frequency_eV": 2.8, "rms_fermi_velocity_1e5_m_per_s": 3.78, "resistivity_times_mean_free_path_1e-16_ohm_m2": 26.1}, "structure": {"cell": {"a": 9.397}, "sites": [["Ru", "12e", 0.345, 0, 0], ["Sn", "12d", 0.25, 0, 0.5], ["Sn", "16f", 0.1606, 0.1606, 0.1606]], "relaxed_in": "r²SCAN", "starting_structure": "a measured one from the Crystallography Open Database"}, "ground_state": {"method": "r²SCAN", "program": "dft", "energy_above_hull_meV_per_atom": 0, "magnetic_order": "none"}, "run_times": {"this_property": ["r²SCAN single point with band energies, 9 runs (20 atoms, 5×5×5 k-mesh): from 10 s (bands at 29 k-points) to 65 s (bands at 320 k-points) on 16 vCPUs, summing to 6.0 min.", "BoltzTraP2, band interpolation and Boltzmann transport, 5 runs (20 atoms, 7 bands): from 3 s (16 irreducible k-points) to 6 s (364 irreducible k-points) on 4 vCPUs (Intel Xeon), summing to 18 s.", "Together these used 97 vCPU-minutes."]}}